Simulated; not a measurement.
{"formula": "Sr2NiRhGa4", "space_group": "Amm2", "property": "relaxed structure and formation energy", "method": {"name": "r²SCAN", "program": "dft", "known_error": "On alloys and other crystals with few anions or none in our tests, it missed measured formation enthalpies by 0.05 eV per atom and volumes by 1.5% on average. Its competing phases and elements may have used any of our builds. Put on one zero, their energies agreed within 0.13 meV per atom in nine of ten, but about one magnetic run in fifty ended in another state."}, "notes": ["A learned potential took the relaxation's first steps, and DFT finished it. No distortion of lower symmetry was looked for, except any that an order of spins or orbitals brings, so the crystal may be unstable against one.", "The hull is built from a list of measured and predicted phases of these elements, in the same method. Most of those were relaxed by a learned potential and then loosely by DFT, which in a few left the potential's cell as it was.", "In our tests the cohesive energies of 22 transition metals missed by 0.4 eV per atom on average, and a compound carries its elements' errors in proportion.", "The states at the Fermi level are averaged over about 0.1 eV.", "A label such as Sr1 counts that element's sites, in the structure's order.", "Our list of phases has no other structure of this formula, so none was compared."], "values": {"formation_energy_eV_per_atom": -0.569, "energy_above_hull_meV_per_atom": 41, "cohesive_energy_eV_per_atom": 3.7, "band_gap_eV": 0.0, "states_at_fermi_level_per_eV_per_atom": 0.46, "unenhanced_sommerfeld_coefficient_mJ_per_K2_per_mol_of_atoms": 1.08, "density_g_per_cm3": 6.18, "volume_Å3_per_atom": 20.69, "magnetic_order": "none", "dimensions_of_bonding": 3, "is_polar": true, "nearest_neighbours_Å": {"Ni–Ga": 2.44, "Rh–Ga": 2.54, "Sr–Ni": 3.0, "Sr–Rh": 3.02}, "neighbours": {"Sr1": "3 Ni (1 at 3.00 and 2 at 3.31 Å), 10 Ga (4 at 3.32, 2 at 3.35 and 4 at 3.51 Å) and 2 Sr at 3.77 Å", "Sr2": "3 Rh (1 at 3.02 and 2 at 3.30 Å), 10 Ga (2 at 3.35, 4 at 3.38 and 4 at 3.60 Å) and 2 Sr at 3.77 Å", "Ni": "6 Ga (2 at 2.44 and 4 at 2.48 Å) and 3 Sr (1 at 3.00 and 2 at 3.31 Å)", "Rh": "6 Ga (4 at 2.54 and 2 at 2.57 Å) and 3 Sr (1 at 3.02 and 2 at 3.30 Å)", "Ga1": "2 Ni at 2.48 Å, 1 Rh at 2.57 Å, 3 Ga (1 at 2.62 and 2 at 2.75 Å) and 5 Sr (1 at 3.35, 2 at 3.38 and 2 at 3.51 Å)", "Ga2": "1 Ni at 2.44 Å, 2 Rh at 2.54 Å, 3 Ga (2 at 2.75 and 1 at 2.88 Å) and 5 Sr (2 at 3.32, 1 at 3.35 and 2 at 3.60 Å)"}, "lowest_mixture_of_other_formulas": [{"formula": "SrNi2Ga3", "space_group": "Cmcm", "share_of_atoms": 0.375, "formation_energy_eV_per_atom": -0.506, "structure_is_by_analogy": true}, {"formula": "SrGa2", "space_group": "P6/mmm", "share_of_atoms": 0.281, "formation_energy_eV_per_atom": -0.602, "structure_is_from": "the Materials Project"}, {"formula": "SrRhGa", "space_group": "P4/nmm", "share_of_atoms": 0.188, "formation_energy_eV_per_atom": -0.699, "structure_is_from": "OQMD"}, {"formula": "SrRh2Ga2", "space_group": "Fddd", "share_of_atoms": 0.156, "formation_energy_eV_per_atom": -0.768, "structure_is_from": "the Materials Project"}], "energy_above_that_mixture_meV_per_atom": 41}, "structure": {"cell": {"a": 7.197, "b": 4.103, "c": 11.208}, "sites": [["Sr", "2a", 0, 0, 0], ["Sr", "2b", 0.5, 0, 0.0997], ["Ni", "2a", 0, 0, 0.2678], ["Rh", "2b", 0.5, 0, 0.8304], ["Ga", "4c", 0.1823, 0, 0.7251], ["Ga", "4c", 0.3, 0, 0.3692]], "relaxed_in": "r²SCAN", "before_relaxation": {"source": "a calculated one from the Open Quantum Materials Database", "space_group": "Amm2", "cell": {"a": 7.231, "b": 4.144, "c": 11.147}, "sites": [["Sr", "2a", 0, 0, 0], ["Sr", "2b", 0.5, 0, 0.1078], ["Ni", "2a", 0, 0, 0.2704], ["Rh", "2b", 0.5, 0, 0.8358], ["Ga", "4c", 0.1841, 0, 0.7248], ["Ga", "4c", 0.3007, 0, 0.3779]]}}, "notes_on_the_results": {"notes": ["The formation energy is relative to fcc Sr (ferromagnetic in r²SCAN, unlike the real metal; the moments lower that metal by about 8 meV per Sr atom), ferromagnetic fcc Ni, fcc Rh and α-Ga.", "No lower state came from starting with parallel or opposed spins."]}, "run_times": {"relaxation_and_ground_state": ["The learned potential PET-OMat, first guess at the structure, which DFT may not use (8 atoms): 11 s on 4 vCPUs (AMD EPYC).", "r²SCAN single point, 7 runs (8 atoms): from 11 s (240 k-points, light settings) to 22 s (240 k-points, spin-polarised, light settings) on 4 vCPUs (AMD EPYC), summing to 1.9 min.", "r²SCAN single point, 4 runs (16 atoms, spin-polarised, light settings): from 16 s to 31 s (both of those: 120 k-points) on 16 vCPUs (AMD EPYC), summing to 95 s.", "r²SCAN relaxation, 2 runs (8 atoms): 15 s (540 k-points, 5 steps) and 16 s (240 k-points, 6 steps) on 16 vCPUs (AMD EPYC).", "r²SCAN single point with band energies (8 atoms, 300 k-points, bands at 244 k-points): 17 s on 16 vCPUs (AMD EPYC).", "Together these used 46 vCPU-minutes."]}}